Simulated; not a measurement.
{"material": "amorphous SiO₂/largely crystalline HfO₂ with an oxide layer of 75% Pa and 25% In", "family": "dipole layers between amorphous silica and largely crystalline hafnia", "design": {"dopant": "In", "codopant": "Pa", "share": 75}, "added_cations_1e14_per_cm2": {"In": 1.81, "Pa": 5.44}, "method": "Learned potentials made this structure. NEP89 quenched the two films, and PET-MAD relaxed them, and then, with every mass set to 25 u, melted the middle of the stack at 5000 K, held it at 3200 K for 4.5 ps, cooled it to 1400 K in 9 ps and then to 100 K, and relaxed it. r²SCAN at 500 eV (PAW, Γ point, dipole correction) then relaxed it for up to 12 steps, towards 0.12 eV/Å. Atoms tagged 0 stayed where the potentials put them, and those tagged 2 moved as one body. The undoped stacks' and crystalline oxides' values were calculated beforehand in the DFT code, with the same PAW files. A threshold shift is the vacuum step of a blank, which is the same stack with a layer of HfO₂, less this stack's.", "check_against_measurements": "This method missed its check: for six elements, differences between mean shifts were 0.32 V off, where 0.25 was allowed and predicting no change gives 0.44. That supports a large change's direction, and not its size. The other quantities are unchecked. No measured shift was compared for In. No measured shift was compared for Pa.", "limits": "There is no silicon channel, gate metal or fixed charge, and the layer was put at the interface by hand. The potentials have no explicit long-range electrostatics. PET-MAD's energies favour large dipoles more than r²SCAN's do, so it probably exaggerates differences between layers. The slab's free faces can set its gap. The melt's height is fixed by an assumed volume for each oxide, which the added thickness mostly repeats.", "note": "This is one small glass. Its step scatters from glass to glass by 0.6 to 1.2 V, depending on the layer, so only the mean of many is a prediction. A state's shares are as the DFT code divides it among the atoms, and another division would give other shares.", "zero_of_the_shifts": "The blank only adds HfO₂ to HfO₂, which should shift nothing, yet its vacuum step lies 0.26 ± 0.05 V from that of the stack with no layer, for an unknown cause. So the zero of these shifts is unsure by about that much, and those from the blank were mostly more negative than the measured ones. This layer's mean shift is negative from the blank and positive from the stack with no layer, so the calculation doesn't show which way it moves a threshold.", "threshold_shift_of_all_cells_V": {"mean": -0.176, "standard_error": 0.06, "cells": 127, "mean_from_the_stack_with_no_layer": 0.085}, "r2SCAN": {"vacuum_step_hafnia_less_silica_eV": -1.821, "slab_gap_eV": 2.555, "highest_filled_state_shares": {"O": 0.96, "Si": 0.02, "Hf": 0.01, "Pa": 0.01, "In": 0.01}, "lowest_empty_state_shares": {"O": 0.09, "Si": 0.0, "Hf": 0.0, "Pa": 0.91, "In": 0.0}, "threshold_shift_V": 0.531, "largest_force_left_eV_per_angstrom": 1.509, "dopants": {"In": {"effective_coordination_number": 5.14, "oxygen_bond_angstrom": 2.143, "share_of_its_oxygens_on_Si": 0.55, "share_of_its_oxygens_on_Hf": 0.45}, "Pa": {"effective_coordination_number": 4.7, "oxygen_bond_angstrom": 2.14, "share_of_its_oxygens_on_Si": 0.24, "share_of_its_oxygens_on_Hf": 0.69}}, "Si_O_Si_bridges": 39, "oxygens_on_one_Si": 18, "O_O_bonds": 0}, "structure_from_the_learned_potentials": {"cell_angstrom": [10.5, 10.5, 30.0], "elements": "O Si O Si O O O Si Si Si Si O O O O O O O Si O O O O O O O O Si Si O O O Si Si Si Si O O O O O Si O Si Si O O Si O O O Si Si Si O O Si O O O O O O O O O O Si Si O O Si O O O Hf Hf O O O O Hf Hf O O Hf O O O Hf Hf O Hf O O O O O O Hf Hf Hf O Hf Hf O O O O O O O O O Hf Hf Hf O O O O Hf Hf O O O Hf O O Hf O Hf Hf O Hf O O O O Hf O O O O Pa O O O O O Pa O O O O O Pa In In O Pa Pa Pa O O O O O O O", "tags": "00011100100010000111001100100010110000110000111000011111110011111011111012211122112222122111112111222211121111111112222122222211112121212212222211111111111111111111111111", "positions_angstrom": [[5.39, 8.342, 6.006], [2.246, 3.444, 6.089], [2.34, 6.485, 8.074], [9.132, 7.633, 13.821], [6.953, 4.783, 11.114], [6.485, 10.272, 13.23], [1.194, 2.421, 5.372], [0.856, 8.887, 6.588], [7.536, 3.702, 10.04], [4.861, 2.137, 6.704], [2.404, 6.354, 6.444], [0.125, 1.775, 7.697], [9.716, 9.534, 10.505], [1.341, 10.381, 6.15], [5.27, 7.155, 8.321], [6.27, 3.005, 6.716], [5.158, 4.375, 8.564], [4.062, 3.044, 10.608], [2.154, 1.159, 11.282], [1.419, 9.494, 18.996], [3.773, 2.955, 5.797], [7.704, 4.504, 8.6], [9.02, 0.565, 12.576], [2.119, 4.775, 10.922], [3.962, 6.274, 6.076], [1.108, 8.76, 8.185], [2.494, 8.132, 10.247], [6.443, 4.4, 7.569], [5.823, 9.786, 6.619], [7.312, 9.922, 6.03], [7.368, 0.117, 10.641], [1.628, 7.661, 5.849], [8.404, 1.206, 16.623], [1.977, 2.576, 17.712], [0.986, 2.712, 8.677], [5.941, 8.342, 9.177], [6.418, 5.698, 6.577], [5.719, 9.681, 8.248], [3.336, 0.042, 11.078], [0.981, 0.308, 12.034], [4.353, 1.982, 8.255], [0.433, 1.247, 6.193], [5.031, 0.62, 6.146], [8.786, 10.09, 6.583], [10.116, 9.956, 12.027], [5.068, 8.493, 10.569], [3.42, 8.422, 12.744], [1.553, 7.498, 9.087], [9.752, 8.802, 6.32], [9.444, 0.815, 5.731], [1.853, 4.984, 5.754], [3.196, 3.84, 11.702], [0.581, 5.045, 10.436], [3.581, 8.9, 11.196], [9.809, 0.422, 16.603], [2.425, 2.466, 12.28], [7.382, 0.61, 12.194], [4.209, 4.718, 12.595], [0.121, 3.906, 9.324], [8.699, 10.322, 8.198], [7.531, 8.298, 9.478], [10.112, 8.667, 12.966], [0.902, 3.869, 21.015], [0.448, 6.543, 9.795], [1.603, 1.77, 9.869], [2.088, 3.343, 7.688], [10.167, 4.899, 11.743], [8.339, 9.722, 9.67], [4.972, 2.966, 9.344], [6.461, 2.518, 9.753], [7.055, 2.144, 12.699], [5.295, 6.881, 6.719], [1.071, 7.624, 21.005], [7.721, 0.514, 24.624], [7.393, 9.264, 22.811], [5.166, 5.915, 20.361], [4.295, 2.757, 20.394], [8.879, 8.012, 20.14], [10.162, 0.519, 24.573], [4.864, 9.271, 22.614], [0.812, 0.564, 21.061], [3.636, 7.931, 14.702], [1.03, 4.014, 23.099], [2.47, 4.013, 24.626], [4.911, 7.519, 24.573], [8.866, 5.764, 24.199], [7.436, 5.647, 19.211], [7.721, 4.014, 24.628], [2.143, 2.264, 22.812], [7.19, 3.478, 19.08], [10.443, 9.304, 20.432], [4.926, 9.506, 15.399], [8.488, 6.2, 20.793], [4.69, 10.03, 18.441], [2.471, 0.513, 24.626], [5.578, 7.348, 14.088], [7.858, 4.489, 13.778], [3.486, 4.64, 20.644], [7.393, 2.266, 22.812], [3.615, 5.764, 24.201], [3.616, 9.263, 24.199], [6.28, 4.016, 23.101], [3.816, 7.525, 20.246], [6.621, 8.353, 15.881], [8.8, 6.768, 17.796], [2.143, 9.264, 22.811], [0.653, 2.638, 18.648], [7.29, 8.441, 17.91], [4.89, 5.319, 18.517], [5.626, 4.774, 15.022], [9.42, 5.026, 16.818], [4.723, 7.168, 16.42], [8.712, 3.544, 20.401], [6.046, 10.288, 20.788], [10.219, 2.258, 20.369], [1.029, 0.514, 23.1], [8.867, 2.265, 24.201], [10.162, 4.02, 24.57], [10.116, 2.271, 22.615], [10.008, 5.874, 19.409], [7.721, 7.514, 24.625], [1.03, 7.514, 23.098], [8.866, 9.264, 24.2], [2.47, 7.513, 24.624], [10.114, 9.274, 22.614], [10.114, 5.773, 22.614], [3.904, 0.176, 16.66], [3.316, 2.772, 18.634], [6.555, 3.825, 17.238], [0.794, 9.668, 17.087], [2.143, 5.763, 22.811], [7.677, 4.505, 15.796], [6.28, 7.514, 23.1], [7.974, 6.973, 12.838], [6.28, 0.514, 23.099], [10.064, 6.562, 14.538], [7.393, 5.764, 22.813], [10.162, 7.519, 24.57], [6.016, 4.07, 20.901], [3.616, 2.263, 24.201], [4.865, 2.27, 22.617], [4.911, 4.018, 24.572], [4.911, 0.516, 24.572], [4.864, 5.773, 22.616], [1.604, 5.638, 19.891], [10.484, 3.577, 14.311], [2.664, 6.149, 15.161], [2.228, 5.953, 18.086], [4.645, 1.746, 15.788], [5.894, 1.979, 19.434], [9.313, 3.215, 12.759], [6.54, 7.227, 21.057], [3.47, 0.919, 20.765], [8.748, 2.889, 10.731], [8.278, 8.56, 14.869], [2.077, 1.039, 17.104], [4.174, 5.137, 16.583], [6.198, 1.317, 14.585], [0.717, 5.16, 15.528], [2.423, 9.231, 15.932], [7.031, 10.312, 19.036], [6.216, 5.76, 12.867], [3.702, 9.523, 20.431], [7.406, 6.47, 16.289], [8.197, 1.879, 18.108], [2.076, 3.723, 16.549], [9.005, 0.281, 19.967], [7.121, 0.136, 16.559], [10.209, 8.05, 17.347], [8.063, 2.277, 15.431]]}, "structure_after_r2SCAN": {"cell_angstrom": [10.5, 10.5, 30.0], "elements": "O Si O Si O O O Si Si Si Si O O O O O O O Si O O O O O O O O Si Si O O O Si Si Si Si O O O O O Si O Si Si O O Si O O O Si Si Si O O Si O O O O O O O O O O Si Si O O Si O O O Hf Hf O O O O Hf Hf O O Hf O O O Hf Hf O Hf O O O O O O Hf Hf Hf O Hf Hf O O O O O O O O O Hf Hf Hf O O O O Hf Hf O O O Hf O O Hf O Hf Hf O Hf O O O O Hf O O O O Pa O O O O O Pa O O O O O Pa In In O Pa Pa Pa O O O O O O O", "tags": "00011100100010000111001100100010110000110000111000011111110011111011111012211122112222122111112111222211121111111112222122222211112121212212222211111111111111111111111111", "positions_angstrom": [[5.39, 8.342, 6.006], [2.246, 3.444, 6.089], [2.34, 6.485, 8.074], [9.328, 7.757, 13.833], [6.876, 4.841, 10.965], [6.632, 10.094, 13.463], [1.194, 2.421, 5.372], [0.856, 8.887, 6.588], [7.54, 3.691, 10.016], [4.861, 2.137, 6.704], [2.404, 6.354, 6.444], [0.125, 1.775, 7.697], [9.752, 9.566, 10.465], [1.341, 10.381, 6.15], [5.27, 7.155, 8.321], [6.27, 3.005, 6.716], [5.158, 4.375, 8.564], [4.136, 2.979, 10.631], [2.189, 1.235, 11.264], [1.246, 9.458, 18.459], [3.773, 2.955, 5.797], [7.704, 4.504, 8.6], [9.04, 0.5, 12.595], [2.196, 4.79, 10.694], [3.962, 6.274, 6.076], [1.108, 8.76, 8.185], [2.5, 8.163, 10.21], [6.443, 4.4, 7.569], [5.823, 9.786, 6.619], [7.312, 9.922, 6.03], [7.353, -0.01, 10.715], [1.628, 7.661, 5.849], [8.262, 1.31, 16.432], [1.618, 2.278, 17.2], [0.986, 2.712, 8.677], [5.941, 8.342, 9.177], [6.418, 5.698, 6.577], [5.719, 9.681, 8.248], [3.337, 0.078, 11.103], [0.953, 0.474, 12.017], [4.353, 1.982, 8.255], [0.433, 1.247, 6.193], [5.031, 0.62, 6.146], [8.786, 10.09, 6.583], [10.181, 9.987, 11.972], [5.07, 8.508, 10.574], [3.323, 8.424, 12.68], [1.553, 7.498, 9.087], [9.752, 8.802, 6.32], [9.444, 0.815, 5.731], [1.853, 4.984, 5.754], [3.227, 3.913, 11.577], [0.622, 5.05, 10.397], [3.562, 8.923, 11.168], [9.575, 0.429, 16.451], [2.406, 2.587, 12.226], [7.397, 0.436, 12.282], [4.205, 4.919, 12.351], [0.121, 3.906, 9.324], [8.699, 10.322, 8.198], [7.54, 8.269, 9.46], [10.316, 8.685, 12.877], [0.238, 3.701, 20.44], [0.433, 6.558, 9.801], [1.64, 1.779, 9.839], [2.088, 3.343, 7.688], [10.339, 4.818, 11.776], [8.346, 9.698, 9.662], [5.004, 2.948, 9.33], [6.5, 2.482, 9.707], [6.953, 1.97, 12.633], [5.295, 6.881, 6.719], [0.519, 7.5, 20.41], [7.073, 0.282, 24.035], [6.745, 9.032, 22.222], [4.473, 5.632, 19.81], [3.798, 2.392, 19.828], [8.225, 7.749, 19.746], [9.514, 0.286, 23.984], [4.216, 9.038, 22.025], [0.118, 0.364, 20.419], [3.476, 7.747, 14.577], [0.383, 3.781, 22.51], [1.822, 3.78, 24.037], [4.263, 7.286, 23.984], [8.219, 5.532, 23.61], [6.934, 5.562, 18.577], [7.073, 3.781, 24.039], [1.496, 2.031, 22.222], [6.622, 3.46, 18.56], [9.818, 9.052, 19.714], [4.706, 9.355, 15.356], [7.885, 5.858, 20.319], [4.211, 9.811, 18.091], [1.823, 0.28, 24.036], [5.494, 7.423, 13.84], [7.965, 4.49, 13.399], [2.843, 4.206, 19.979], [6.745, 2.033, 22.223], [2.968, 5.531, 23.611], [2.968, 9.03, 23.61], [5.633, 3.783, 22.512], [3.058, 7.11, 19.635], [6.627, 8.485, 15.236], [8.282, 6.791, 17.505], [1.495, 9.032, 22.222], [0.336, 2.492, 18.153], [6.839, 8.424, 17.348], [4.488, 4.65, 18.061], [5.675, 4.722, 14.442], [9.133, 5.07, 16.592], [4.497, 6.693, 16.128], [8.096, 3.595, 19.988], [5.52, 10.285, 20.378], [9.581, 2.108, 19.73], [0.382, 0.282, 22.511], [8.219, 2.032, 23.612], [9.514, 3.787, 23.981], [9.468, 2.039, 22.026], [9.48, 5.738, 19.03], [7.074, 7.281, 24.036], [0.383, 7.282, 22.508], [8.218, 9.031, 23.611], [1.823, 7.28, 24.034], [9.467, 9.041, 22.025], [9.466, 5.54, 22.025], [3.524, 0.13, 16.341], [3.004, 1.968, 18.018], [6.26, 3.698, 16.6], [0.443, 9.497, 16.578], [1.495, 5.53, 22.222], [7.636, 4.495, 15.405], [5.632, 7.282, 22.51], [8.102, 7.101, 12.956], [5.632, 0.281, 22.51], [10.327, 6.883, 14.738], [6.746, 5.531, 22.224], [9.514, 7.287, 23.981], [5.436, 3.851, 20.383], [2.968, 2.031, 23.612], [4.218, 2.037, 22.028], [4.263, 3.786, 23.983], [4.264, 0.283, 23.982], [4.216, 5.54, 22.027], [1.014, 5.47, 19.393], [10.399, 3.656, 14.378], [2.592, 5.873, 14.759], [1.386, 5.772, 17.476], [4.316, 1.706, 15.427], [5.487, 1.806, 18.808], [9.477, 3.126, 12.75], [5.823, 6.936, 20.469], [2.89, 0.587, 20.338], [8.746, 2.944, 10.787], [8.615, 8.798, 14.89], [1.572, 0.845, 16.356], [4.099, 4.727, 15.984], [6.068, 1.461, 14.481], [0.66, 5.22, 15.651], [2.181, 8.99, 15.627], [6.432, 10.19, 18.605], [6.266, 5.857, 12.672], [2.974, 9.203, 19.909], [7.277, 6.533, 15.716], [8.084, 2.074, 17.882], [1.976, 3.52, 16.228], [8.367, 0.065, 19.416], [6.903, 0.351, 16.309], [9.651, 8.314, 17.644], [8.065, 2.331, 15.164]]}, "run_times": ["melt and quench of 2 cells with the learned potential PET-MAD, 64 runs (170 atoms): 4,447 to 6,312 s each on 4 vCPUs (AMD EPYC).", "r²SCAN relaxation, 128 runs (170 atoms): 335 to 3,341 s each on 16 vCPUs (AMD EPYC, Intel Xeon).", "HSE06 single point, 4 runs (170 atoms): 583 to 734 s each on 16 vCPUs (AMD EPYC)."]}